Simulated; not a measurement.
{"formula": "TlCoGaO4", "space_group": "Imma", "property": "refractive index and optical absorption", "method": {"name": "r²SCAN+U by independent particles, moved to HSE06's gap, without excitons, local fields, phonons or spin–orbit coupling", "program": "dft", "known_error": "We have no test on magnets, and in our tests on 54 other crystals with direct gaps over 1.2 eV, it missed the refractive index measured below the gap by 3% on average."}, "notes": ["The onsets share the error of HSE06's gap. In our tests on 44 magnetic insulators of 3d metals, HSE06 missed the measured gap, mostly an edge of absorption, by 0.7 eV on average, and was usually too wide.", "The remaining notes are on the crystal's structure and ground state.", "In our tests on oxides, the gap in r²SCAN with a U missed measured ones by 0.5 eV on average, and was about as often too wide as too narrow.", "r²SCAN+U can choose the wrong magnetic order, or give one to a crystal that really has none."], "caution": "Some of these results are doubtful; see the notes after them.", "structure": {"cell": {"a": 6.14, "b": 6.269, "c": 8.724}, "sites": [["Tl", "4a", 0, 0, 0], ["Co", "4c", 0.25, 0.25, 0.25], ["Ga", "4e", 0, 0.25, 0.6279], ["O", "8h", 0, 0.0057, 0.2567], ["O", "8i", 0.2389, 0.25, 0.4931]], "relaxed_in": "r²SCAN+U (U = 2.3 eV on Co)", "starting_structure": "a calculated one from the Alexandria database"}, "values": {"refractive_index_at_long_wavelengths": 2.16, "electronic_permittivity": 4.67, "refractive_index_at_589_nm": 2.29, "refractive_index_at_589_nm_by_polarisation": {"along a": 2.29, "along b": 2.28, "along c": 2.31}, "birefringence_at_long_wavelengths": 0.02, "birefringence_at_589_nm": 0.03, "abbe_number": null, "onset_of_direct_absorption_at_1_per_μm_eV": 2.46, "onset_above_band_gap_eV": 1.08, "onset_of_direct_absorption_at_10_per_μm_eV": 3.25, "direct_absorption_at_589_nm_per_μm": 0.39, "efficiency_of_an_ideal_solar_cell_0.5_μm_thick_by_direct_absorption_percent": 10.6}, "ground_state": {"method": "r²SCAN+U", "program": "dft", "energy_above_hull_meV_per_atom": 114, "magnetic_order": "antiferromagnetic"}, "notes_on_the_results": {"notes": ["Every transition is moved up by 0.75 eV, which makes the least direct gap 1.38 eV, as in HSE06. That is also its band gap.", "The transition across r²SCAN+U's least direct gap is forbidden or nearly so: its Kane energy 2|p|²/m is under 0.01 eV. The first transition at that point whose mean Kane energy is 1 eV or more lies 1.13 eV higher.", "Direct absorption that is under 1 per μm, but can still matter in a thick piece, begins at the least direct gap of 1.38 eV.", "Some polarisation reaches 1 per μm at 2.36 eV, and at 2.56 eV all of them do, a spread of 0.20 eV. By axis, it is first reached at 2.36 eV along a, 2.53 eV along b and 2.56 eV along c.", "Up to 8 eV, the mean ε₂, smoothed by 0.1 eV, has a peak of 4.2 at 6.6 eV.", "Light of 589 nm lies above the direct gap, so the index there is the real part of a complex one, which we haven't tested and which can change fast with the wavelength. The mean index rises by 0.1330 from 656 to 486 nm, for an Abbe number of 9.7, which doesn't count, since the crystal absorbs at or near those wavelengths.", "Sunlight (AM1.5G) offers 33.8 mA/cm² above the band gap of 1.38 eV, of which a film 500 nm thick on a mirror, with no reflection at its front, absorbs 10.9. With only the radiative loss of a perfect absorber with that gap, a film's efficiency would be 10.6%. That is as uncertain as the absorption near the edge.", "The shift exceeds the gap that it corrects, so the strength of the absorption near the edge is uncertain. Where that absorption is strong, the index is uncertain too, even at long wavelengths. In a magnet one shift for all transitions is crude, and those within an ion's own shell, which colour many such crystals, are missing. If p, d or f levels of Tl form a band edge, spin–orbit coupling mixes them, which can brighten a weak or forbidden transition, though not one that parity forbids, and can shrink the spread between polarisations."]}, "run_times": {"this_property": ["HSE06 single point with band energies (28 atoms, 24 k-points, bands at 4 k-points, spin-polarised): 4.5 min on 16 vCPUs (Intel Xeon).", "r²SCAN+U single point with independent-particle optics (28 atoms, 108 k-points, 230 bands, k·p interpolation between the k-points, spin-polarised): 2.1 min on 16 vCPUs (Intel Xeon).", "r²SCAN+U single point with independent-particle optics (28 atoms, 108 k-points, 1 k-point for the optics, 55 empty bands, spin-polarised): 98 s on 16 vCPUs (Intel Xeon).", "Together these used 2.2 vCPU-hours."]}}